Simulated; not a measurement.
{"formula": "Na2PuO4", "space_group": "Pbam", "property": "magnetic ground state among collinear orders", "method": {"name": "r²SCAN+U (U = 1 eV on Pu)", "program": "dft", "known_error": "Our tests don't give its error for the magnetic order of a compound of Np or Pu, and it can choose the wrong order, or give one to a crystal that really has none."}, "notes": ["The moments are spins alone, and a site's is that within a sphere whose radius is about 0.4 of its atom's shortest bond.", "A label such as O1 counts that element's sites, in the structure's order.", "The values with spin–orbit coupling rest on a further run, with no atom moved and the spins started along c. All the others leave it out. A small change in an actinide's spin doesn't show that the coupling matters little.", "The moments on plutonium are the spins alone, without the orbital moment, which opposes the spin and is usually as large or larger. The real moments on plutonium, and their order, may be quite different, or they may vanish."], "caution": "Some of these results are doubtful; see the notes after them.", "values": {"magnetic_order": "ferromagnetic", "kind_of_order_is_decided_in_this_method": false, "net_moment_μB_per_formula_unit": 2.0, "magnetisation_T": 0.25, "site_moments_μB": {"Pu": 1.88, "O1": -0.08, "O2": -0.12}, "with_spin_orbit": {"sizes_of_spin_moments_μB": {"Pu": 1.72}, "net_spin_moment_μB_per_formula_unit": 1.88}, "without_it_on_the_same_k_points": {"sizes_of_spin_moments_μB": {"Pu": 1.88}, "net_spin_moment_μB_per_formula_unit": 2.0}, "list_of_orders": [{"order": "parallel spins", "energy_meV_per_magnetic_atom": 0}, {"order": "spins opposed in none of the Pu–Pu pairs at 3.46 Å, half at 5.55 Å and all at 5.73 Å", "energy_meV_per_magnetic_atom": 0.1}, {"order": "spins opposed in none of the Pu–Pu pairs at 3.46 Å, half at 5.55 Å and none at 5.73 Å", "energy_meV_per_magnetic_atom": 0.1}, {"order": "spins opposed in none of the Pu–Pu pairs at 3.46 Å, all at 5.55 Å and none at 5.73 Å", "energy_meV_per_magnetic_atom": 0.2}, {"order": "spins opposed in all of the Pu–Pu pairs at 3.46 Å, none at 5.55 Å and none at 5.73 Å", "energy_meV_per_magnetic_atom": 39}]}, "structure": {"cell": {"a": 5.729, "b": 9.506, "c": 3.465}, "sites": [["Na", "4g", 0.0641, 0.3203, 0], ["Pu", "2b", 0, 0, 0.5], ["O", "4g", 0.2165, 0.0526, 0], ["O", "4h", 0.1357, 0.8208, 0.5]], "relaxed_in": "r²SCAN+U (U = 1 eV on Pu)", "starting_structure": "a guess, made by putting other elements into another crystal's structure, and relaxing or resizing it with learned potentials"}, "ground_state": {"method": "r²SCAN+U", "program": "dft", "energy_above_hull_meV_per_atom": 0}, "notes_on_the_results": {"notes": ["By their coarse meshes of k-points, the list's energies can be several meV off.", "The magnetic order is undecided, since the lowest states are too close to rank with confidence. One of them has opposed spins and no net moment, and the values are for another.", "This is the lowest state found from ten collinear starts. The list's distances and energies, per Pu, are from rougher runs with fewer k-points, on the structure relaxed from parallel spins. With the full k-points, and relaxed only where that promised a gain, the best other state of short period (spins opposed in none of the pairs at 3.46 Å, all at 5.55 Å and none at 5.73 Å) lies 0.2 meV per Pu higher. An order that turns over less often, as with two layers up and two down, or unevenly, as with one spin in four, lies closer to parallel spins, at +0.1 meV per Pu with the full k-points, but isn't counted as the best other state. In the rougher runs, an opposed order at +0.1 meV per Pu has a gap in r²SCAN+U that is 0.05 eV wider than parallel spins'. The list leaves out further states, from +21 up.", "The electrons with a U may settle in several states, and this is the lowest that a search found in this cell."]}}